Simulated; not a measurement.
{"formula": "Zr3Cu4Si4", "space_group": "Immm", "property": "electric field gradients and quadrupole couplings", "method": {"name": "r²SCAN", "program": "dft", "known_error": "In our tests on 74 crystals, 83 quadrupole couplings of various elements lay typically 10% from the measured ones, and within 25% four times in five, though small ones can be far off."}, "notes": ["The gradients are for atoms at rest. Vzz is the tensor's principal value of largest size. A coupling is the size of eQVzz/h, for the isotope's tabulated quadrupole moment Q (Stone, IAEA, INDC(NDS)-0833, 2021). A site's number counts its element's sites in the structure's order.", "The remaining notes are on the crystal's structure and ground state.", "A crystal with this formula and space group has been made, but this one began from another, predicted structure, and needn't have the same arrangement of atoms."], "caution": "Some of these results are doubtful; see the notes after them.", "values": {"sites": {"Zr1": {"Vzz_1e21_V_per_m2": 2.96, "asymmetry": 0.13, "isotope": "91Zr", "quadrupole_coupling_size_MHz": 12.6, "highest_NQR_line_MHz": 3.77}, "Zr2": {"Vzz_1e21_V_per_m2": 3.71, "asymmetry": 0.03, "isotope": "91Zr", "quadrupole_coupling_size_MHz": 15.8, "highest_NQR_line_MHz": 4.74}, "Cu1": {"Vzz_1e21_V_per_m2": -0.63, "asymmetry": 0.72, "Vzz_axis": "along c", "isotope": "63Cu", "quadrupole_coupling_size_MHz": 3.33, "highest_NQR_line_MHz": 1.8}, "Cu2": {"Vzz_1e21_V_per_m2": -1.71, "asymmetry": 0.11, "Vzz_axis": "along a", "isotope": "63Cu", "quadrupole_coupling_size_MHz": 9.11, "highest_NQR_line_MHz": 4.56}, "Si1": {"Vzz_1e21_V_per_m2": -2.07, "asymmetry": 0.11}, "Si2": {"Vzz_1e21_V_per_m2": 0.51, "asymmetry": 0.0}}}, "structure": {"cell": {"a": 3.701, "b": 3.84, "c": 23.479}, "sites": [["Zr", "2a", 0, 0, 0], ["Zr", "4j", 0.5, 0, 0.3549], ["Cu", "4i", 0, 0, 0.2513], ["Cu", "4j", 0.5, 0, 0.0955], ["Si", "4i", 0, 0, 0.4508], ["Si", "4j", 0.5, 0, 0.19]], "relaxed_in": "r²SCAN", "starting_structure": "a calculated one from the Alexandria database"}, "ground_state": {"method": "r²SCAN", "program": "dft", "energy_above_hull_meV_per_atom": 0, "magnetic_order": "none"}, "notes_on_the_results": {"notes": ["At Cu1, a coarser mesh of k-points changes the gradient by 7%.", "By Löwdin's projections, Cu1's d orbitals hold 9.68 electrons, and dxy + dx²−y² − (dxz + dyz)/2 − dz² is +0.03, with z along the axis of Vzz; Cu2's d orbitals hold 9.64 electrons, and dxy + dx²−y² − (dxz + dyz)/2 − dz² is −0.08, with z along the axis of Vzz. These counts move charge from anions to cations, so they compare only between sites with like neighbours, and to about 0.03 electron. A positive imbalance makes Vzz more positive, but uneven p orbitals, which aren't counted, often outweigh it.", "At Zr1, Zr2, Si1 and Si2, a coarser mesh of k-points may change the gradient by up to a quarter, or by 0.04 × 10²¹ V/m² where it is small."]}, "run_times": {"this_property": ["r²SCAN single point with electric field gradients, 2 runs (11 atoms): 12 s (640 k-points) and 17 s (1,152 k-points) on 16 vCPUs (AMD EPYC).", "r²SCAN single point (11 atoms, 640 k-points): 15 s on 16 vCPUs (AMD EPYC).", "Together these used 12 vCPU-minutes."]}}